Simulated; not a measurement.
{"reaction": "HfCp2Cl2 + NH3 → HfCp2Cl(NH2) + HCl", "what": "Exchange of Cl in dichlorobis(cyclopentadienyl)hafnium with NH3, in the gas", "ligands": {"Cp": "cyclopentadienyl", "NH2": "amido"}, "about": "Each species is calculated as one uncharged molecule in vacuum, in its lowest form found, whatever its form in a real solid, liquid or vapour. Molecules are chosen to fill series, and some have never been made.", "series": ["Exchange of Cl in MCp2Cl2 with NH3, in the gas", "Exchange of Cl in HfCp2Cl2 with a co-reactant, in the gas"], "method": {"program": "The DFT code, in Gaussian basis sets, with all electrons and scalar relativity (X2C).", "structures": "Shapes, conformers and spins were searched with the learned potential OrbMol-v2. The lowest few of each spin were then relaxed in PBE0-D3(BJ), which also gave the harmonic vibrations. That used x2c-TZVPPall on C and H, and the energies' basis on other atoms.", "energies": "Single points on those structures, each with a search for lower electronic states, in x2c-TZVPPall (quadruple zeta from K on) with added diffuse functions, and with no counterpoise correction. Open shells are unrestricted, and so is a singlet where that lowers it. Each species has the spin that is lowest in ωB97M-V, which is the main method. ωB97M(2) is a double hybrid.", "CCSD(T)": "On restricted Hartree–Fock orbitals, in x2c-TZVPPall, plus MP2's change on going to x2c-QZVPPall with added diffuse functions. Hf to Hg instead have cc-pwCVTZ-PP and cc-pwCVQZ-PP, with core potentials. The valence is correlated, with any shells just under it, and the rest is frozen. It isn't extrapolated to a complete basis.", "thermal_terms": "An ideal gas at 1 bar, of rigid rotors with PBE0-D3(BJ)'s unscaled harmonic vibrations. The entropy of modes under about 100 cm⁻¹ is damped by Grimme's formula. Only one conformer counts, so entropies and free energies of floppy molecules are rough. All the methods share these terms, and the spin–orbit shift.", "charges_and_bond_orders": "Intrinsic charges and spin populations come from the DFT code's own form of intrinsic atomic orbitals, and bond orders are Wiberg–Mayer indices in similar orbitals.", "spin_orbit_coupling": "Its shift is that of self-consistent two-component PBE0, in a triple-zeta basis with spin–orbit core potentials on heavy atoms. A light degenerate radical has its first-order lowering instead, and a free F, Cl or Br atom has its hydride's shift plus that lowering (an atom's from the DFT code's built-in PBE atom)."}, "check_against_measurements": "This reaction counts as unchecked, as the check had too few cases like it. On 30 measured exchange enthalpies (nearly all the mean, per ligand, of replacing all of a centre's halides, methyls or hydrides with HF or water), ωB97M-V is off by a mean of 5 kJ/mol (11%), and passes the marks that were set beforehand.", "check_of_the_search": "Of 139 random reactions that were searched again, with 2.5 times the effort and other random starts, 0 of 263 species and 2 of 32 saddles came out over 4 kJ/mol lower. The largest fall in a barrier was 41 kJ/mol (13%). The reaction enthalpies moved by a mean of 0.1 kJ/mol (0.04%). That leaves out 1 whose repeat hadn't ended.", "products_less_reactants": {"enthalpy_at_298_K_kJ_per_mol": {"ωB97M-V": 92.4, "PBE0-D3(BJ)": 95.1, "r²SCAN-D4": 90.9, "ωB97M(2)": 92.3, "CCSD(T)": 90.5}, "agreement": "The 5 values agree on its sign. They span 5 kJ/mol, or 5% of ωB97M-V's.", "its_parts_kJ_per_mol": {"ωB97M-V electronic energy": 102.4, "spin–orbit shift": -0.1, "PBE0-D3(BJ) zero-point energy": -9.6, "heating to 298 K": -0.3}, "PBE0-D3(BJ)_entropy_at_298_K_J_per_mol_K": 0, "ωB97M-V_Gibbs_energy_at_1_bar_kJ_per_mol": {"298 K": 92, "500 K": 92, "700 K": 90}, "D3(BJ)_dispersion's_part_of_PBE0's_value_kJ_per_mol": 1.4}, "barrier": {"path": "One step, in the reactant's spin, in which one molecule of the co-reactant binds to the centre, and passes a hydrogen to the leaving ligand's donor atom. No other mechanism was searched, and one may be faster. Any complex of the two reactants isn't calculated here. Where a Lewis acid meets a base such as NH3 or H2O, the barrier from their complex can be higher by 100 kJ/mol or more.", "no_result": "The learned potential OrbMol-v2 found a saddle point, but neither PBE0-D3(BJ) nor ωB97M-V gave one from it that joins these reactants and products. That doesn't show that there is none."}, "species": [{"species": "HfCp2Cl2", "name": "dichlorobis(cyclopentadienyl)hafnium", "formula": "C10H10Cl2Hf", "spin": "singlet", "starts_relaxed": {"by the learned potential": 32, "by DFT, until clearly higher": 1}, "in_PBE0-D3(BJ)": {"bonds_to_the_centre": [{"ligand": "Cp", "count": 2, "binds": "by 5 of its 5 possible donor atoms", "distances_Å": {"Hf–C": [2.48, 2.489, 2.502, 2.516, 2.519]}, "sum_of_those_bonds'_orders": 1.29, "ligand's_intrinsic_charge_e": -0.21}, {"ligand": "Cl", "count": 2, "distances_Å": {"Hf–Cl": 2.398}, "bond_order": 0.89, "relaxed_force_constant_N_per_m": 180, "ligand's_intrinsic_charge_e": -0.4}], "angles_degrees": {"Cl–Hf–Cl": [99], "Cl–Hf–Cp": [105, 106, 107], "Cp–Hf–Cp": [129]}, "centre's_charge_e": {"intrinsic": 1.22, "Bader": 2.26}, "dipole_moment_D": 4.44, "highest_filled_level_eV": -6.93, "orbital_gap_eV": 5.45, "zero_point_energy_kJ_per_mol": 452.5, "entropy_at_298_K_J_per_mol_K": 475, "strongest_harmonic_infrared_bands_[cm⁻¹,km/mol]": [[326, 41], [336, 34], [834, 283], [841, 58], [1042, 28]], "atoms_Å": "Hf 0.000 0.000 0.000; C -2.321 0.291 -0.889; C -2.117 -1.090 -0.726; C -1.111 -1.494 -1.638; C -0.727 -0.360 -2.385; C -1.455 0.743 -1.913; H -2.993 0.908 -0.315; H -2.633 -1.728 -0.026; H -0.726 -2.494 -1.762; H 0.038 -0.335 -3.143; H -1.348 1.764 -2.242; C 1.549 -0.573 1.898; C 0.324 -0.222 2.487; C -0.644 -1.168 2.089; C 0.004 -2.135 1.281; C 1.353 -1.761 1.155; H 2.470 -0.016 1.963; H 0.140 0.653 3.088; H -1.684 -1.169 2.377; H -0.457 -3.001 0.835; H 2.103 -2.269 0.570; Cl 2.063 0.312 -1.183; Cl -0.362 2.255 0.732"}}, {"species": "NH3", "name": "ammonia", "formula": "H3N", "smiles": "N", "spin": "singlet"}, {"species": "HfCp2Cl(NH2)", "name": "amidochlorobis(cyclopentadienyl)hafnium", "formula": "C10H12ClHfN", "spin": "singlet", "starts_relaxed": {"by the learned potential": 32, "by DFT, until clearly higher": 1}, "in_PBE0-D3(BJ)": {"bonds_to_the_centre": [{"ligand": "Cp", "count": 1, "binds": "by 5 of its 5 possible donor atoms", "distances_Å": {"Hf–C": [2.494, 2.499, 2.507, 2.518, 2.53]}, "sum_of_those_bonds'_orders": 1.23, "ligand's_intrinsic_charge_e": -0.26}, {"ligand": "Cp", "count": 1, "binds": "by 5 of its 5 possible donor atoms", "distances_Å": {"Hf–C": [2.495, 2.506, 2.518, 2.52, 2.522]}, "sum_of_those_bonds'_orders": 1.22, "ligand's_intrinsic_charge_e": -0.26}, {"ligand": "Cl", "count": 1, "distances_Å": {"Hf–Cl": 2.432}, "bond_order": 0.8, "relaxed_force_constant_N_per_m": 160, "ligand's_intrinsic_charge_e": -0.46}, {"ligand": "NH2", "count": 1, "distances_Å": {"Hf–N": 2.036}, "bond_order": 1.08, "relaxed_force_constant_N_per_m": 305, "ligand's_intrinsic_charge_e": -0.29}], "angles_degrees": {"Cl–Hf–Cp": [105, 106], "Cl–Hf–N": [101], "Cp–Hf–Cp": [131], "Cp–Hf–N": [105, 106]}, "centre's_charge_e": {"intrinsic": 1.26, "Bader": 2.29}, "dipole_moment_D": 3.59, "highest_filled_level_eV": -6.6, "orbital_gap_eV": 6.1, "zero_point_energy_kJ_per_mol": 515.6, "entropy_at_298_K_J_per_mol_K": 481, "strongest_harmonic_infrared_bands_[cm⁻¹,km/mol]": [[465, 120], [598, 64], [825, 321], [1042, 27], [1563, 63]], "atoms_Å": "Hf 0.000 0.000 0.000; C 2.111 1.305 -0.347; C 1.986 1.096 1.038; C 0.852 1.818 1.487; C 0.297 2.484 0.379; C 1.059 2.156 -0.757; H 2.864 0.871 -0.985; H 2.642 0.500 1.652; H 0.485 1.862 2.501; H -0.595 3.088 0.388; H 0.862 2.490 -1.764; C 0.291 -2.496 0.206; C -1.078 -2.240 0.404; C -1.214 -1.512 1.609; C 0.069 -1.304 2.140; C 1.008 -1.901 1.262; H 0.729 -3.021 -0.628; H -1.885 -2.524 -0.253; H -2.140 -1.141 2.017; H 0.300 -0.775 3.051; H 2.078 -1.927 1.392; Cl -2.276 0.824 -0.240; N 0.414 -0.539 -1.919; H 0.151 -1.410 -2.353; H 0.814 0.061 -2.623"}}, {"species": "HCl", "name": "hydrogen chloride", "formula": "HCl", "smiles": "Cl", "spin": "singlet"}], "run_times": ["search over shapes, conformers and spins, with the learned potential OrbMol-v2, 4 runs (2 to 25 atoms): 9 to 268 s each on 4 vCPUs (AMD EPYC).", "PBE0-D3(BJ) relaxations and vibrations, in the DFT code, 2 runs (23 to 25 atoms): 223 to 302 s each on 16 vCPUs (AMD EPYC).", "single points in four functionals, with PBE0's charges and bond orders, in the DFT code, 2 runs (23 to 25 atoms): 102 to 106 s each on 16 vCPUs (AMD EPYC).", "PBE0-D3(BJ) relaxations and vibrations, in the DFT code, 2 runs (2 to 4 atoms): 4 to 7 s each on 4 vCPUs (AMD EPYC).", "single points in four functionals, with PBE0's charges and bond orders, in the DFT code, 2 runs (2 to 4 atoms): 8 to 15 s each on 4 vCPUs (AMD EPYC).", "PBE0 single points without and with spin–orbit coupling, in the DFT code, 2 runs (23 to 25 atoms): 17 to 19 s each on 8 vCPUs (AMD EPYC).", "CCSD(T) in a triple-zeta basis, and MP2 in a quadruple-zeta one, in the DFT code, 2 runs (23 to 25 atoms): 49 to 56 s each on one H200.", "PBE0 single points without and with spin–orbit coupling, in the DFT code, 2 runs (2 to 4 atoms): 3 s each on 4 vCPUs (AMD EPYC).", "CCSD(T) in a triple-zeta basis, and MP2 in a quadruple-zeta one, in the DFT code, 2 runs (2 to 4 atoms): 3 s each on 4 vCPUs (AMD EPYC).", "search for the saddle point, with the learned potential OrbMol-v2 (27 atoms): 964 s on 4 vCPUs (AMD EPYC).", "PBE0-D3(BJ) saddle search and vibrations, in the DFT code (27 atoms): 446 s on 16 vCPUs (AMD EPYC).", "ωB97M-V saddle search, relaxations and vibrations, in the DFT code (27 atoms): 902 s on 32 vCPUs (AMD EPYC)."]}